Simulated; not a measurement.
{"property": "hyperfine couplings of a paramagnetic defect, as ESR and ENDOR would see them", "host": "silicon", "formula": "Si", "defect": "As on a site of Si next to Zn on a site of Si", "symbol": "As_Si–Zn_Si", "charge": 1, "spin_S": "1", "method": "Every coupling is calculated by DFT, and not measured, in the plane-wave PAW program VASP 6.6.1 (a patched build), with the tensors as in Szász, Hornos, Marsman and Gali (Phys. Rev. B 88, 075202). Each is under its method's name: the screened hybrid HSE06; DD-PBE0, an unscreened hybrid with a share of 1/ε∞ = 0.089 of exact exchange (with ε∞ from HSE06 in our DFT code); the meta-GGA r²SCAN; or the GGA PBEsol. With less exact exchange a trapped carrier tends to spread further. The cell has 216 sites, on r²SCAN's lattice from our DFT code, with the Γ point alone, a cutoff of 400 eV and the PAW files As_GW, Si_GW and Zn_GW. The starting structure and the spin came from an earlier search over sites, shapes and spins, in r²SCAN and HSE06 in our DFT code. HSE06 relaxed it at that spin, aiming at forces under 0.05 eV/Å. Each method was then made self-consistent at that one structure and spin, from HSE06's orbitals. To show the one k-point's error, which is probably smaller in the hybrids, PBEsol was also run on a 2×2×2 Monkhorst–Pack mesh. It leaves out the frozen core's polarisation at As, Si and Zn. No zero-field splitting is given, since this method can't give one for spins on heavier atoms or on separate anions. The calculation is scalar-relativistic, with no spin–orbit coupling, and so has no g shift and no orbital term. It has no vibrations either. Nuclear spins, moments and abundances are from EasySpin's table, after Stone (IAEA INDC(NDS)-0658 and 0650). For Zn the quadrupole moment is from Stone's later table (INDC(NDS)-0833).", "lab_check": "For nuclei other than transition-metal guests' own, the method passed its check against 73 measured couplings of 45 centres: HSE06's median error in a coupling's size was 7%, with 65 within 30%. DD-PBE0's was 7%, r²SCAN's 10% and PBEsol's 19%. HSE06's median error in 16 measured quadrupole couplings' sizes was 8%, and 58 of 71 centres had the point group of their source's model. Signs weren't checked, and many of the measured values were read from abstracts or from others' tables. Another 8 measured centres have no finished calculation.", "known_error": "In tests in HSE06 on a few centres, the largest coupling of the atom with the most spin changed by up to 7% in a cell twice as large (5 centres, in SiC, AlN, Si₃N₄ and HfO₂), by up to 3% with a higher cutoff and finer grids (9 centres), and by under 1% when relaxed further (10). In the first two of those tests, weaker couplings changed by up to 11% and 6%. All of those were at the Γ point. For five more centres in smaller cells of InGaZnO₄, In₂O₃ and ZnO, three of them at a mean-value point, the higher cutoff and finer grids changed none by over 4%. In narrower gaps the spin reaches further, and the errors are larger: for Se⁺ in Si, in PBEsol, 512 sites on a mesh changed the nearest Si's coupling by about 20%, and a weaker one by over a factor of two. Each PAW file was tested on a few small radicals or free ions, against all-electron X2C in PySCF in the same functional, with the coupling's operator by our own code. Each isotope below has VASP's error in a for the worst test with s-like spin, and for the worst with pure p or d spin, whose a comes from polarisation alone, where there was such a test. Those errors are percentages of the all-electron HSE06 value, and a positive one lies on the side away from zero. With p or d spin, much of r²SCAN's and PBEsol's difference from HSE06 in a is this error in the core's treatment, so b and the atoms' spins compare the functionals more fairly. The field gradients weren't tested in that way. Quadrupole couplings of B, Zn, Ga, Ge and In may be somewhat off. Searching 61 defects again, with three times the random moves, found a lower state at 7 of their 183 stable charges (4%).", "definitions": "Couplings are for H = S·A·I, with the state's whole spin S, and include the sign of the isotope's magnetic moment. The isotropic part a is the contact term. The axial part b is half of the dipolar principal value of largest size, so an axial tensor has a + 2b along its axis and a − b across it. At g = 2, 28.0 MHz splits a line by 1 mT. Vzz is the electric field gradient's principal value of largest size, and η is |Vxx − Vyy|/|Vzz|. In the methods other than HSE06, b and Vzz are from the principal values whose axes lie nearest to HSE06's. An atom's spin is the net spin, in electrons, of all the space that is nearer to it than to any other atom, so a vacancy's is shared among its neighbours. The parts by angular momentum are those within its PAW sphere, which misses much of a diffuse orbital and can take in some of a neighbour's. Places are in Å from the defect's middle. They and the axes are in the Cartesian frame of the primitive cell below. A small v is a vacancy.", "notes": ["Another state, with S = 0, was relaxed too, and in HSE06 lies 0.07 eV above this one, which is too close to tell which is the ground state.", "In HSE06 15% of the net spin lies on the half of the cell's atoms that are furthest from the defect and from its main spins, so its couplings probably depend on the cell's size.", "In PBEsol on the mesh a level is partly filled, or a filled one lies above an empty one, so there the state isn't a gapped ground state at this spin."], "structure_in_HSE06": {"in_words": "One As lies on a 4-fold site of Si, with 3 Si at 2.39 Å and 1 Zn at 2.44 Å. One Zn lies on a 4-fold site of Si, with 3 Si at 2.43 to 2.44 Å and 1 As at 2.44 Å. Those two atoms are 2.44 Å apart.", "atoms_as_element_x_y_z_spin": ["As -0.71 -0.71 -0.70 0.01", "Zn 0.71 0.71 0.70 0.23", "Si -2.09 -2.09 0.68 0.01", "Si 0.68 -2.08 -2.08 0.01", "Si -2.08 0.68 -2.08 0.01", "Si 2.12 2.12 -0.69 0.21", "Si -0.69 2.12 2.10 0.21", "Si 2.12 -0.69 2.10 0.21"]}, "spin_on_all_atoms_by_element": {"HSE06": {"As": 0.01, "Si": 1.76, "Zn": 0.23}, "DD-PBE0": {"As": 0.01, "Si": 1.8, "Zn": 0.19}, "r²SCAN": {"As": 0.01, "Si": 1.81, "Zn": 0.18}, "PBEsol": {"As": 0.01, "Si": 1.84, "Zn": 0.15}, "PBEsol on the mesh": {"As": 0.02, "Si": 1.82, "Zn": 0.17}}, "isotopes": {"⁶⁷Zn": {"I": "5/2", "γ/2π_MHz/T": 2.669, "Q_barn": 0.122, "natural_abundance_percent": 4.1, "tests_on_radicals": {"with s-like spin": {"all_electron_a_in_HSE06_MHz": 577, "VASP's_error_percent": {"HSE06": -2, "r²SCAN": -1, "PBEsol": 0}}, "VASP's_error_in_b_in_HSE06_percent": 3}}, "⁷⁵As": {"I": "3/2", "γ/2π_MHz/T": 7.315, "Q_barn": 0.314, "natural_abundance_percent": 100.0, "tests_on_radicals": {"with s-like spin": {"all_electron_a_in_HSE06_MHz": 1127, "VASP's_error_percent": {"HSE06": 2, "r²SCAN": -3, "PBEsol": 3}}, "with pure p spin": {"all_electron_a_in_HSE06_MHz": -25.0, "VASP's_error_percent": {"HSE06": 43, "r²SCAN": 218, "PBEsol": -30}}, "VASP's_error_in_b_in_HSE06_percent": 1}}, "²⁹Si": {"I": "1/2", "γ/2π_MHz/T": -8.465, "natural_abundance_percent": 4.6832, "tests_on_radicals": {"with s-like spin": {"all_electron_a_in_HSE06_MHz": -416, "VASP's_error_percent": {"HSE06": 1, "r²SCAN": -5, "PBEsol": 2}}, "with pure p spin": {"all_electron_a_in_HSE06_MHz": -145, "VASP's_error_percent": {"HSE06": 3, "r²SCAN": -15, "PBEsol": 8}}, "VASP's_error_in_b_in_HSE06_percent": -1}}}, "about_the_shells": "No symmetry was imposed on the runs. The approximate point group has those of the crystal's operations that keep the nearby atoms within 0.07 Å (0.2 Å in a flexible network, if its bonds match), and the main spins and their couplings within 15%, in HSE06 or on a mesh if one was run. Spins and tensors are averaged over it, since the supercell and its k-point often have less symmetry than the defect. Where they split like nuclei by more than that, the group found is too low. A shell is the nuclei of one element that lie about as far from the defect's middle and whose principal values match within about 5% of the largest, by symmetry or by chance. Its values are their mean, and its place, neighbours and axis are those of one of them. Only the defect's own atoms, those with the most spin and the most strongly coupled are given, and none that lies nearly as close to the defect's image in the next cell. The values are for one frozen structure, whose spin can be gathered on fewer atoms than ESR finds. A real centre that hops or tunnels between like distortions shows their average, and one on another of the host's sites may differ.", "approximate_point_group": "C3v", "shells": [{"nucleus": "⁶⁷Zn", "count": 1, "role": "the defect's own and the one with the most spin in HSE06", "place_Å": "0.71 0.71 0.70", "neighbours": "3 Si at 2.43 to 2.44 Å and 1 As at 2.44 Å", "spin_on_each_atom": {"HSE06": 0.233, "DD-PBE0": 0.189, "r²SCAN": 0.184, "PBEsol": 0.152, "PBEsol on the mesh": 0.168}, "spin_in_its_sphere_in_HSE06": {"s": -0.006, "p": 0.115, "d": 0.014}, "isotropic_a_MHz": {"HSE06": -22.0, "DD-PBE0": -14.0, "r²SCAN": -13.6, "PBEsol": -5.35, "PBEsol on the mesh": -5.43}, "axial_b_MHz": {"HSE06": -5.17, "DD-PBE0": -4.23, "r²SCAN": -4.15, "PBEsol": -3.37, "PBEsol on the mesh": -3.45}, "principal_values_in_HSE06_MHz": [-32.3, -16.8, -16.8], "axis_of_b_in_HSE06": "0.58 0.58 0.58", "quadrupole_coupling_eQVzz/h_MHz": {"HSE06": -4.07, "PBEsol": 1.53, "PBEsol on the mesh": 0.69}, "η_in_HSE06": 0.0}, {"nucleus": "⁷⁵As", "count": 1, "role": "the defect's own", "caution": "Some of these results are doubtful; see the notes after them.", "place_Å": "-0.71 -0.71 -0.70", "from_the_nearest_atom_with_the_most_spin_Å": 2.44, "neighbours": "3 Si at 2.39 Å and 1 Zn at 2.44 Å", "spin_on_each_atom": {"HSE06": 0.009, "DD-PBE0": 0.011, "r²SCAN": 0.009, "PBEsol": 0.012, "PBEsol on the mesh": 0.017}, "spin_in_its_sphere_in_HSE06": {"s": -0.002, "p": 0.002, "d": 0.002}, "isotropic_a_MHz": {"HSE06": -21.0, "DD-PBE0": -15.2, "r²SCAN": -9.2, "PBEsol": -10.5, "PBEsol on the mesh": -8.99}, "axial_b_MHz": {"HSE06": -1.68, "DD-PBE0": -1.56, "r²SCAN": -1.58, "PBEsol": -1.49, "PBEsol on the mesh": 0.42}, "principal_values_in_HSE06_MHz": [-24.3, -19.3, -19.3], "axis_of_b_in_HSE06": "0.58 0.58 0.58", "quadrupole_coupling_eQVzz/h_MHz": {"HSE06": -104, "DD-PBE0": -101, "r²SCAN": -103, "PBEsol": -94.6, "PBEsol on the mesh": -85.9}, "η_in_HSE06": 0.0, "notes_on_the_results": {"caution": ["Between the one k-point and the mesh, PBEsol differs by over a third in this shell's largest hyperfine coupling, so every method is rough there."]}}, {"nucleus": "²⁹Si", "count": 3, "place_Å": "-0.69 2.12 2.10", "from_the_nearest_atom_with_the_most_spin_Å": 2.44, "neighbours": "3 Si at 2.33 to 2.35 Å and 1 Zn at 2.44 Å", "spin_on_each_atom": {"HSE06": 0.21, "DD-PBE0": 0.169, "r²SCAN": 0.166, "PBEsol": 0.134, "PBEsol on the mesh": 0.141}, "spin_in_its_sphere_in_HSE06": {"s": 0.008, "p": 0.088, "d": 0.003}, "isotropic_a_MHz": {"HSE06": -27.3, "DD-PBE0": -21.2, "r²SCAN": -27.2, "PBEsol": -19.5, "PBEsol on the mesh": -20.3}, "axial_b_MHz": {"HSE06": -13.8, "DD-PBE0": -10.8, "r²SCAN": -10.5, "PBEsol": -8.1, "PBEsol on the mesh": -8.47}, "principal_values_in_HSE06_MHz": [-54.8, -14.1, -12.9], "axis_of_b_in_HSE06": "0.64 -0.54 -0.54"}, {"nucleus": "²⁹Si", "count": 6, "place_Å": "-3.40 4.78 2.05", "from_the_nearest_atom_with_the_most_spin_Å": 5.94, "neighbours": "4 Si at 2.36 to 2.37 Å", "spin_on_each_atom": {"HSE06": 0.032, "DD-PBE0": 0.03, "r²SCAN": 0.03, "PBEsol": 0.027, "PBEsol on the mesh": 0.027}, "spin_in_its_sphere_in_HSE06": {"s": 0.001, "p": 0.014, "d": 0.001}, "isotropic_a_MHz": {"HSE06": -3.92, "DD-PBE0": -3.22, "r²SCAN": -5.36, "PBEsol": -3.4, "PBEsol on the mesh": -4.21}, "axial_b_MHz": {"HSE06": -2.39, "DD-PBE0": -2.09, "r²SCAN": -2.06, "PBEsol": -1.74, "PBEsol on the mesh": -1.69}, "principal_values_in_HSE06_MHz": [-8.69, -1.62, -1.44], "axis_of_b_in_HSE06": "0.65 -0.62 -0.44"}, {"nucleus": "²⁹Si", "count": 3, "place_Å": "4.80 4.80 -0.68", "from_the_nearest_atom_with_the_most_spin_Å": 5.95, "neighbours": "4 Si at 2.35 to 2.36 Å", "spin_on_each_atom": {"HSE06": 0.024, "DD-PBE0": 0.022, "r²SCAN": 0.023, "PBEsol": 0.021, "PBEsol on the mesh": 0.022}, "spin_in_its_sphere_in_HSE06": {"s": 0.001, "p": 0.011, "d": 0.001}, "isotropic_a_MHz": {"HSE06": -3.12, "DD-PBE0": -2.61, "r²SCAN": -4.23, "PBEsol": -2.73, "PBEsol on the mesh": -2.98}, "axial_b_MHz": {"HSE06": -1.85, "DD-PBE0": -1.67, "r²SCAN": -1.66, "PBEsol": -1.43, "PBEsol on the mesh": -1.42}, "principal_values_in_HSE06_MHz": [-6.81, -1.35, -1.19], "axis_of_b_in_HSE06": "-0.57 -0.57 0.59"}, {"nucleus": "²⁹Si", "count": 6, "place_Å": "3.42 -2.03 0.68", "from_the_nearest_atom_with_the_most_spin_Å": 3.86, "neighbours": "4 Si at 2.35 to 2.37 Å", "spin_on_each_atom": {"HSE06": 0.037, "DD-PBE0": 0.035, "r²SCAN": 0.033, "PBEsol": 0.032, "PBEsol on the mesh": 0.033}, "spin_in_its_sphere_in_HSE06": {"p": 0.014, "d": 0.003}, "isotropic_a_MHz": {"HSE06": -0.39, "DD-PBE0": -0.57, "r²SCAN": -2.87, "PBEsol": -1.44, "PBEsol on the mesh": -2.4}, "axial_b_MHz": {"HSE06": -2.28, "DD-PBE0": -1.99, "r²SCAN": -1.93, "PBEsol": -1.68, "PBEsol on the mesh": -1.52}, "principal_values_in_HSE06_MHz": [-4.96, 2.25, 1.54], "axis_of_b_in_HSE06": "0.68 -0.68 -0.26"}, {"nucleus": "²⁹Si", "count": 3, "place_Å": "0.70 3.44 3.43", "from_the_nearest_atom_with_the_most_spin_Å": 3.86, "neighbours": "4 Si at 2.33 to 2.36 Å", "spin_on_each_atom": {"HSE06": 0.012, "DD-PBE0": 0.013, "r²SCAN": 0.011, "PBEsol": 0.015, "PBEsol on the mesh": 0.016}, "spin_in_its_sphere_in_HSE06": {"s": -0.001, "p": 0.003, "d": 0.002}, "isotropic_a_MHz": {"HSE06": 3.04, "DD-PBE0": 2.15, "r²SCAN": 1.27, "PBEsol": 1.18, "PBEsol on the mesh": 1.0}, "axial_b_MHz": {"HSE06": -0.86, "DD-PBE0": -0.8, "r²SCAN": -0.76, "PBEsol": -0.71, "PBEsol on the mesh": -0.7}, "principal_values_in_HSE06_MHz": [4.38, 3.43, 1.32], "axis_of_b_in_HSE06": "-0.38 0.65 0.65"}, {"nucleus": "²⁹Si", "count": 6, "place_Å": "-4.76 6.14 0.68", "from_the_nearest_atom_with_the_most_spin_Å": 7.7, "neighbours": "4 Si at 2.35 to 2.36 Å", "spin_on_each_atom": {"HSE06": 0.015, "DD-PBE0": 0.015, "r²SCAN": 0.015, "PBEsol": 0.015, "PBEsol on the mesh": 0.013}, "spin_in_its_sphere_in_HSE06": {"p": 0.007, "d": 0.001}, "isotropic_a_MHz": {"HSE06": -1.22, "DD-PBE0": -1.03, "r²SCAN": -2.14, "PBEsol": -1.34, "PBEsol on the mesh": -1.99}, "axial_b_MHz": {"HSE06": -1.14, "DD-PBE0": -1.1, "r²SCAN": -1.11, "PBEsol": -1.03, "PBEsol on the mesh": -0.74}, "principal_values_in_HSE06_MHz": [-3.51, -0.16, 0.0], "axis_of_b_in_HSE06": "0.69 -0.68 0.23"}], "agreement_between_methods": {"about": "Each is against HSE06. The overlap is 1 − Σ|s − s′|/Σ(|s| + |s′|) over all atoms, and is 1 where their spins are the same. The counts and the mean are over the shells above that have a principal value of 5 MHz or more in HSE06, and the mean is of the changes' sizes, in the principal value whose axis lies nearest to that of HSE06's largest.", "DD-PBE0": {"overlap_of_the_atoms'_spins": 0.9, "shells_with_the_same_sign_of_a": "5 of 5", "same_strongest_shell": true, "mean_change_in_the_largest_principal_value_percent": 21}, "r²SCAN": {"overlap_of_the_atoms'_spins": 0.89, "shells_with_the_same_sign_of_a": "5 of 5", "same_strongest_shell": true, "mean_change_in_the_largest_principal_value_percent": 23}, "PBEsol": {"overlap_of_the_atoms'_spins": 0.81, "shells_with_the_same_sign_of_a": "5 of 5", "same_strongest_shell": true, "mean_change_in_the_largest_principal_value_percent": 36}}, "host_crystal": {"space_group": "Fd-3m", "primitive_cell_Å": ["0.0000 2.7221 -2.7221", "-2.7221 -2.7221 0.0000", "0.0000 2.7221 2.7221"], "supercell_matrix": [[-3, -6, -3], [-3, 0, 3], [-3, 0, -3]], "nearest_image_Å": 16.3}, "run_times": ["a rough start in PBEsol or PBEsol+U, an HSE06 relaxation, and the couplings in HSE06 and then in the three other methods, and in PBEsol on a mesh, in VASP (216 atoms): 7,240 s on 32 vCPUs (Intel Xeon).", "a rough start in PBEsol or PBEsol+U and an HSE06 relaxation of the other state, in VASP (216 atoms): 2,743 s on 32 vCPUs (AMD EPYC)."]}